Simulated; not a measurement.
{"material": "KSbO₃/KTa₀.₅Nb₀.₅O₃ on KTa₀.₅Nb₀.₅O₃(001)", "family": "junctions of perovskite oxides", "design": {"substrate": "KTa0.5Nb0.5O3", "face": "001", "first": "KSbO3", "second": "KTa0.5Nb0.5O3"}, "method": "PAW at 520 eV. Each layer is relaxed in r²SCAN as a strained bulk crystal. Its band edges are those of a dielectric-dependent hybrid, which is PBE0 with its share of exact exchange set once to the inverse of the layer's electronic permittivity in r²SCAN. r²SCAN adds the shifts from a finer k-mesh and from spin–orbit coupling. The potentials at the atoms of an r²SCAN superlattice line up the two layers, whose middles are held while the interfaces relax, and the barriers are the mean of its two interfaces'.", "check_against_measurements": {"summary": "The barrier for holes was compared with five measured junctions (Schafranek et al., 2011; Treske et al., 2015; Baniecki et al., 2017; Kim et al., 2019; Hoffmann et al., 2026), which are too few for a verdict. Two of the five are photoemission values that their authors think 0.3 and 0.4 eV too small, and two more junctions were left out since laboratories disagree. Its mean error was 0.58 eV in a value, more than the measured values' mean size of 0.34 eV, and 0.43 eV in a change between two junctions, which beats predicting no change (0.73 eV) only through one of the five. Two barriers calculated as 1.1 eV were measured as 0.16 and 0.30 eV, and one calculated as −0.54 eV as 0.15 eV. HSE06, which hadn't been chosen beforehand, did better on the same five, with 0.37 eV in a value and 0.16 eV in a change. The barrier for electrons did worse than predicting no change, with a mean error of 1.2 eV on six junctions, whose values were derived from valence offsets and gaps, or from tunnelling fits that their authors call underestimates (Kim et al., 2017 and 2019; Cho et al., 2021). Alloys and the gaps are unchecked.", "properties": {"barrier for holes": {"bar": "missed, with too few cases, an error in a change of 0.43 eV, against a bar of 0.35 and 0.73 for predicting no change, and an error in a value of 0.58 eV, against a bar of 0.17", "least_change_taken_as_resolved": "0.75 eV"}}, "failed": {"barrier for electrons": "an error in a change of 0.83 eV, against a bar of 0.13 and 0.27 for predicting no change"}}, "no_result": "A layer has next to no gap in r²SCAN, so it has no permittivity to set the hybrid by.", "run_times": ["r²SCAN relaxation of a strained layer in the DFT code, 4 runs (20 atoms): 31 to 45 s each on 16 vCPUs (AMD EPYC).", "r²SCAN bands and permittivity of a strained layer in the DFT code, with no result: 6 s on 16 vCPUs (AMD EPYC).", "r²SCAN relaxation of the superlattice (120 atoms): 244 s on 16 vCPUs (AMD EPYC).", "r²SCAN bands and permittivity of a strained layer in the DFT code (20 atoms): 55 s on 16 vCPUs (AMD EPYC)."]}